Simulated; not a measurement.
{"formula": "Ba3Sr2Au2", "space_group": "C2/m", "property": "orbital make-up of the electronic states", "method": {"name": "r²SCAN, with Löwdin's projections of the states", "program": "our DFT code", "known_error": "In our tests on 61 crystals, our DFT code and VASP agreed within 0.05 eV on a centre and 1 point on a share nine times in ten, but another choice of orbitals often changes a share by 10 to 60% of itself, and typically moves a centre by 0.1 eV, or by 0.3 for an early metal's d and 0.7 for a metal's p."}, "notes": ["Our DFT code projects the states on free atoms' orbitals, made orthogonal by Löwdin's method, and our own script averages over energy, so counts and shares are approximate.", "A shell's centre is the mean energy of the middle 80% of its filled states, over all its element's atoms, and its marks are the means around their 10% and 90% points. Its count includes its share of the bonds, so a formally empty shell has one too.", "Energies are from the Fermi level, and states are counted down to −12 eV, or −17 for Ba 5p. A shell may have gaps between its marks, so its centre is a mean and needn't be a level. Weight in a distant band can pull a mark far out, and the centre too.", "Densities of states are of both spins, and are converged to about 5%, except beside narrow peaks and in dips. Those at the Fermi level are averaged over about 0.1 eV, so beside a steep edge they take in its tail.", "The rest of the states lies in shells that aren't named, such as most elements' outer s, or in no orbital, as between the atoms. Most metals' empty p shells aren't projected on, so their neighbours' counts and shares take in part of that weight.", "The empty d shells of Ba and Sr are projected on for the shares, and not for the counts.", "The d shells of Ba and Sr are wide enough to take in part of the neighbours' states, so their weight at the Fermi level can be too high.", "These states are calculated without spin–orbit coupling, which would split Au 5d and Ba 5p."], "caution": "The crystal's structure or ground state is in some doubt; see the notes after the results.", "structure": {"cell": {"a": 14.807, "b": 4.348, "c": 10.86, "beta": 118.19}, "sites": [["Ba", "2a", 0, 0, 0], ["Ba", "4i", 0.1148, 0, 0.4249], ["Sr", "4i", 0.314, 0, 0.1923], ["Au", "4i", 0.3215, 0, 0.7534]], "relaxed_in": "r²SCAN", "starting_structure": "a calculated one from the Alexandria database"}, "values": {"filled_shells": {"Ba 5p": {"electrons_per_atom": 6.0, "centre_eV": -14.48, "lower_mark_eV": -14.7, "upper_mark_eV": -14.3}, "Au 5d": {"electrons_per_atom": 9.9, "centre_eV": -4.67, "lower_mark_eV": -4.8, "upper_mark_eV": -4.6}}, "states_at_the_fermi_level_per_eV_per_atom": 0.72, "mean_states_per_eV_per_atom_in_ranges_from_the_fermi_level": {"−1.5 to 0 eV": 0.64, "−0.3 to 0 eV": 0.84, "0 to 0.3 eV": 0.92, "0 to 1.5 eV": 1.22}, "shares_at_the_fermi_level_percent": {"Ba 5d": 49, "Sr 4d": 24, "Au 5d": 1, "the rest": 26}, "states_at_the_fermi_level_per_eV_per_atom_of_its_element": {"Ba 5d": 0.82, "Sr 4d": 0.59, "Au 5d": 0.025}}, "ground_state": {"method": "r²SCAN", "program": "our DFT code", "energy_above_hull_meV_per_atom": 12, "magnetic_order": "ferromagnetic", "kind_of_order_is_decided_in_this_method": false}, "notes_on_the_results": {"notes": ["Within 1.5 eV of the Fermi level the density of states, per eV and atom and averaged over about 0.1 eV, is highest (1.39) at +1.35 eV. Within 1.5 eV of the Fermi level it is lowest (0.48) at the lower end of that range.", "The remaining notes are on the crystal's structure and ground state.", "The magnetic order is undecided, since no order with opposed spins was tried. DFT often gives a metal weak moments that the real one lacks, so this one's may not be real."]}, "run_times": {"this_property": ["Our DFT code, r²SCAN single point with density of states, 2 runs (7 atoms, 9×9×9 k-mesh, 16×16×16 k-mesh for the density of states, spin-polarised): 6.2 to 14 min each on 16 vCPUs.", "Of these, the runs added for the analysis of the shells (methods run: r²SCAN) used 3.7 vCPU-hours.", "Of these, the runs added for the analysis of the Fermi level (methods run: r²SCAN) used 99 vCPU-minutes.", "A calculation may also rest on runs that weren't added for it."]}}